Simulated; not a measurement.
{"title": "HF breaking the last Si–O back bond of (*O)SiF₃, on amorphous SiO₂ with 4.1 OH per nm² (after 2 HF), at site 3", "sort": "cleavage of the last back bond", "process": "chemical etching, by neutral molecules or atoms in a vacuum, with no ions, light or solvent", "equation": "(*O)SiF₃ + HF(g) → *OH + SiF₄(g)", "notation": "A star marks an atom that is bound to the rest of the solid, a dot a dangling bond, and (g) one molecule or atom in the gas.", "surface": "amorphous SiO₂ with 4.1 OH per nm². On the reacting Si atom, F took the place of OH. The surface had already been through (*O)₃SiF + HF(g) → (*O)₂SiF₂ + *OH. Then came (*O)₂SiF₂ + HF(g) → (*O)SiF₃ + *OH. Each earlier step gave the lowest such product that a search found, whatever its barrier. The values are those of this slab's site 3 alone, and a glass's other sites can differ widely, even with the same formula.", "molecules": ["HF, hydrogen fluoride"], "series": [{"series": "A molecule breaks one of a surface atom's bonds (the proton's relay: none; the surface: amorphous SiO₂ with 4.1 OH per nm²; the site: 3; the bond: to *O (a back bond); the atom's end groups: F₃; the atom's bonds to the solid: 1; the earlier steps: 2 × HF)", "what_changes": "the etchant", "here": "HF"}, {"series": "A molecule breaks one of a surface atom's bonds (the etchant: HF; the surface: amorphous SiO₂ with 4.1 OH per nm²; the site: 3; the bond: to *O (a back bond); the atom's end groups: F₃; the atom's bonds to the solid: 1; the earlier steps: 2 × HF)", "what_changes": "the proton's relay", "here": "none"}, {"series": "A molecule breaks one of a surface atom's bonds (the etchant: HF; the proton's relay: none; the atom's end groups: F₃; the atom's bonds to the solid: 1; the earlier steps: 2 × HF; the kind of bond: one to the solid)", "what_changes": "the surface and its site", "here": "amorphous SiO₂ with 4.1 OH per nm²; site 3; (*O)SiF₃; bond to *O (a back bond)"}, {"series": "A molecule breaks one of a surface atom's bonds (the etchant: HF; the proton's relay: none; the surface: amorphous SiO₂ with 4.1 OH per nm²; the site: 3; the atom's end groups at first: F; the kind of bond: one to the solid; the earlier steps' gas: HF)", "what_changes": "the number of earlier steps on that atom", "here": "2, (*O)SiF₃, bond to *O (a back bond)"}], "method": {"slab": "The slab was cut from a glass that the learned potential PET-MAD-S 1.6 quenched from the melt, and that r²SCAN+rVV10 relaxed to zero stress. Its lower part is held, and the cut bonds there are capped with H or OH. That potential chose which silanols to condense, and annealed the top, and r²SCAN+rVV10 then chose among several forms. For this record DFT relaxed all but the 34 held atoms of the slab's 104 (Si₂₉H₁₃O₅₉F₃), in a periodic cell of 12.05 by 12.04 Å at 91° (1.45 nm²) that is 27.5 Å high.", "dft": "Plane-wave PAW DFT, with a cutoff of 570 eV (around which the plane waves fade out), the Γ point alone, Gaussian smearing of 0.01 eV and a dipole correction. Each gas is one molecule in a box, at the same cutoff. Structures were converged on r²SCAN+rVV10's own forces, to 0.03 eV/Å unless a doubt says otherwise, by our optimiser, in which a learned potential only chooses the next point. Each energy is then a single point with a search for lower electronic states, magnetic ones included. The values in HSE06-D3(BJ), rev-vdW-DF2, RPBE and ωB97M-V are such single points on r²SCAN+rVV10's structures, and not those methods' own minima or saddles. RPBE has no dispersion term, so can put a state that dispersion binds, as it does a large adsorbed molecule, far too high.", "search": "Paths were searched with the potential PET-MAD (PET-MAD-S 1.6, learned from r²SCAN without spin), with D3(BJ) added. From 1 choice of reacting atoms it relaxed 218 poses with the bonds half made, tried to climb from 29 of them to saddles, and drove the bonds from 16 other starts, and found 37 paths, repeats included. 5 of the lowest paths were then tried in DFT. The record gives one that runs downhill from the gas if there is one, and otherwise the lowest, preferring those without side reactions. Each saddle has a negative curvature in DFT, and was followed down on both sides. A lower path, or another reaction altogether, may exist. Any barrier between the gas and the path's start wasn't searched for in DFT. Beside those counts, a second search from 40 new starts, with another learned potential, offered DFT two further paths. The lowest product was also sought by a second search, from new starts.", "clusters": "A value “on a cluster” is the slab's in ωB97M-V, plus the named method's less ωB97M-V's on H4F4OSi2, which is cut from each structure around the reacting atoms, with H on its 3 cut bonds. A gas is its own cluster. Those runs are the DFT code's, all-electron and scalar-relativistic, with the functionals in x2c-TZVPPall with added diffuse functions, and with no counterpoise correction. CCSD(T) is on restricted Hartree–Fock orbitals, with a frozen core and frozen natural orbitals, in x2c-TZVPPall, and MP2 adds the step to x2c-QZVPPall with diffuse functions, without extrapolating. Whatever the cluster leaves out, such as most of a molecule's binding by dispersion, stays the hybrid's. As a test of the cut, the change from r²SCAN+rVV10 to ωB97M-V in the barrier differs by 0.09 eV between cluster and slab, or 6% of that value. The lowest product has a cluster of its own, around its reacting atoms and any other changed bonds, which is cut from the surface before the step too. No test of that cut is given.", "zero_point_terms": "They are harmonic, from the vibrations of 8 atoms at and around the reacting bonds, with all the others held.", "warnings": "The optimiser's points go through the program's interface for dynamics, which can warn of a trajectory's energy whenever the search jumps to an unrelated structure. A real change of electronic state at a given structure shows against its single point, and is then listed as a doubt."}, "known_errors": ["Where 17 saddles from the same search were set against experiments, mostly for small molecules on silicon and metals, r²SCAN+rVV10's energy from the gas was off by 0.38 eV on average (70% of their mean size), and too low in 16. Against seven measured activation energies of eliminations from silanes, halodisilanes and germanes in the gas, r²SCAN+rVV10 with zero-point terms was off by 0.18 eV on average (8%), and missed our mark on the changes between like reactions (0.28 eV off, or about 100% of their mean size). On those molecules ωB97M-V (7%) and CCSD(T) (5%) met our marks. The highest step of one atom's removal didn't predict the measured activation energies of eight whole etches of Si and SiO₂, and missed our mark. Three of those, all by halogens or their atoms, had a stage for which no path to a stable product was found, and the other five were off by 0.8 eV on average (about 80%).", "In a random 44 steps with a whole barrier, a harder search from another seed moved that by a mean 0.04 eV (3%), and lowered no highest saddle by over 0.05 eV, but in two it found only a barrier 0.3 or 0.5 eV (5 or 48%) higher. Of eight with a partial or stray path, it lowered one by 1.05 eV (75% of those barriers' mean). Of 11 with no barrier, it gave a saddle in one. ", "Energies are electronic ones, extrapolated to no smearing, with no zero-point, thermal or entropy terms and no spin–orbit coupling. They hold for this slab and coverage, and the slab's size wasn't varied for this case.", "A surface that earlier steps prepared may not be in its lowest form. "], "doubts": ["This is one patch of 1.5 nm² of one glass, whose sites differ from each other and from other patches'. It has strained small rings, and hollows about 5 Å deep."], "reacting_bonds": {"mechanism_searched": "The reacting Si atom gains F, and the O atom from which it parts gains H.", "site_and_mechanism": "directly", "bonds_to_form": ["Si79–F105", "O80–H106"], "bonds_to_break": ["F105–H106", "Si79–O80"]}, "outcome": "Two saddles were found on the path.", "values": [{"quantity": "barrier", "definition": "The energy of saddle 1 less that of the adsorbed complex. It's the path's largest rise from a minimum to a later saddle. The path itself starts 0.32 eV above the latter, and no barrier between those two was calculated.", "eV": {"r²SCAN+rVV10": 1.38, "CCSD(T) on a cluster": 1.55, "HSE06-D3(BJ)": 1.49, "rev-vdW-DF2": 1.41, "RPBE": 1.54, "ωB97M-V": 1.43}, "agreement": "The slab's 4 methods with dispersion span 0.11 eV, or 8% of r²SCAN+rVV10's value.", "zero_point_term_to_add_eV": {"r²SCAN+rVV10": -0.07}}, {"quantity": "saddle's energy from the gas", "definition": "The energy of saddle 1 less that of the reactants apart. It's negative where the saddle lies below the gas's level.", "eV": {"r²SCAN+rVV10": 0.56, "CCSD(T) on a cluster": 0.85, "HSE06-D3(BJ)": 0.76, "rev-vdW-DF2": 0.68, "RPBE": 1.13, "ωB97M-V": 0.72}, "agreement": "The slab's 4 methods with dispersion agree on the sign, and span 0.20 eV, or 36% of r²SCAN+rVV10's value. RPBE, without dispersion, has the same sign as r²SCAN+rVV10.", "zero_point_term_to_add_eV": {"r²SCAN+rVV10": 0.01}}, {"quantity": "reverse barrier", "definition": "The energy of saddle 1 less that of the path's end. It's the largest such rise on the way back from the path's end.", "eV": {"r²SCAN+rVV10": 0.94, "CCSD(T) on a cluster": 1.13, "HSE06-D3(BJ)": 0.98, "rev-vdW-DF2": 0.91, "RPBE": 1.14, "ωB97M-V": 1.03}, "agreement": "The slab's 4 methods with dispersion span 0.12 eV, or 13% of r²SCAN+rVV10's value.", "zero_point_term_to_add_eV": {"r²SCAN+rVV10": -0.09}}, {"quantity": "adsorption energy", "definition": "The energy of the adsorbed complex less that of the reactants apart. It's negative where the gas binds, before it reacts. Only places near the reacting sites were searched.", "eV": {"CCSD(T) on a cluster": -0.69, "HSE06-D3(BJ)": -0.73, "rev-vdW-DF2": -0.74, "RPBE": -0.42, "ωB97M-V": -0.71}, "zero_point_term_to_add_eV": {"r²SCAN+rVV10": 0.08}}, {"quantity": "reaction energy", "definition": "The energy of the products apart less that of the reactants apart. It's negative where the step releases energy. The surface after was relaxed from this path's end, and may not be in its lowest form.", "eV": {"r²SCAN+rVV10": 0.05, "CCSD(T) on a cluster": 0.08, "HSE06-D3(BJ)": 0.12, "rev-vdW-DF2": 0.02, "RPBE": -0.23, "ωB97M-V": 0.07}, "agreement": "The slab's 4 methods with dispersion agree on the sign, and span 0.10 eV. RPBE, without dispersion, has the opposite sign to r²SCAN+rVV10.", "zero_point_term_to_add_eV": {"r²SCAN+rVV10": 0.07}}, {"quantity": "reaction energy to the lowest product found", "definition": "The same equation's energy, to the lowest product of a separate search over sites and conformers, which a learned potential proposed and DFT relaxed. No path to that product was calculated. This case's series take this value. Its route or site: directly. In it O80 is bonded to H106 and Si75; H106 is bonded to O80.", "eV": {"r²SCAN+rVV10": -0.13, "CCSD(T) on a cluster": -0.1, "HSE06-D3(BJ)": -0.02, "rev-vdW-DF2": -0.11, "RPBE": -0.26, "ωB97M-V": -0.11}, "agreement": "The slab's 4 methods with dispersion agree on the sign, and span 0.11 eV, or 85% of r²SCAN+rVV10's value. RPBE, without dispersion, has the same sign as r²SCAN+rVV10."}, {"quantity": "reaction energy before anything leaves", "definition": "The energy of the path's end less that of the reactants apart.", "eV": {"r²SCAN+rVV10": -0.38, "CCSD(T) on a cluster": -0.28, "HSE06-D3(BJ)": -0.21, "rev-vdW-DF2": -0.24, "RPBE": -0.02, "ωB97M-V": -0.31}, "agreement": "The slab's 4 methods with dispersion agree on the sign, and span 0.17 eV, or 45% of r²SCAN+rVV10's value.", "zero_point_term_to_add_eV": {"r²SCAN+rVV10": 0.09}}, {"quantity": "desorption energy of what leaves", "definition": "The energy of the products apart less that of the path's end. It includes the surface's relaxation afterwards, and no barrier to it was searched for. In r²SCAN+rVV10 its surface after the step lies 0.17 eV above the lowest product found, so a better way to the gas may need up to that much less.", "eV": {"r²SCAN+rVV10": 0.42, "CCSD(T) on a cluster": 0.36, "HSE06-D3(BJ)": 0.33, "rev-vdW-DF2": 0.26, "RPBE": -0.21, "ωB97M-V": 0.38}, "agreement": "The slab's 4 methods with dispersion agree on the sign, and span 0.16 eV, or 38% of r²SCAN+rVV10's value. RPBE, without dispersion, has the opposite sign to r²SCAN+rVV10.", "zero_point_term_to_add_eV": {"r²SCAN+rVV10": -0.03}}], "rate_constants": {"about": "log₁₀ of rates in s⁻¹ over one saddle at one site, by harmonic transition-state theory. Each takes its method's energies, and r²SCAN+rVV10's quantum vibrations of the atoms that the zero-point terms cover, with those under 50 cm⁻¹ raised to that. The spread is that of the methods with dispersion. It isn't the whole error, since tunnelling, other paths, anharmonic motion and the other atoms' entropy are left out. None is given where a barrier is too low for the theory, or from a molecule that the method binds by under 3kT. They haven't been checked against measurements, and aren't rates of growth or etching.", "tables": [{"of": "From the gas over saddle 1. It's for a free site and an ideal gas at 1 Torr, and holds while adsorbed molecules mostly desorb again. None is given where they would mostly fill the site.", "rates": [{"celsius": 250, "log10_per_second": {"r²SCAN+rVV10": -3.0, "CCSD(T) on a cluster": -5.8, "HSE06-D3(BJ)": -5.0, "rev-vdW-DF2": -4.1, "RPBE": -8.5, "ωB97M-V": -4.6}, "spread_in_decades": 2.8}, {"celsius": 600, "log10_per_second": {"r²SCAN+rVV10": -0.9, "CCSD(T) on a cluster": -2.6, "HSE06-D3(BJ)": -2.1, "rev-vdW-DF2": -1.6, "RPBE": -4.2, "ωB97M-V": -1.8}, "spread_in_decades": 1.7}]}, {"of": "From the adsorbed complex over saddle 1. The molecule can desorb instead, so this doesn't rank gases by how readily they react.", "rates": [{"celsius": 25, "log10_per_second": {"r²SCAN+rVV10": -9.8, "CCSD(T) on a cluster": -12.7, "HSE06-D3(BJ)": -11.7, "rev-vdW-DF2": -10.4, "RPBE": -12.6, "ωB97M-V": -10.7}, "spread_in_decades": 2.9}, {"celsius": 250, "log10_per_second": {"r²SCAN+rVV10": -0.3, "CCSD(T) on a cluster": -2.0, "HSE06-D3(BJ)": -1.4, "rev-vdW-DF2": -0.7, "RPBE": -1.9, "ωB97M-V": -0.8}, "spread_in_decades": 1.7}, {"celsius": 600, "log10_per_second": {"r²SCAN+rVV10": 4.8, "CCSD(T) on a cluster": 3.8, "HSE06-D3(BJ)": 4.1, "rev-vdW-DF2": 4.5, "RPBE": 3.8, "ωB97M-V": 4.4}, "spread_in_decades": 1.0}]}, {"of": "Backwards from the path's end over saddle 1. The molecule can desorb instead, so this doesn't rank gases by how readily they react.", "rates": [{"celsius": 25, "log10_per_second": {"r²SCAN+rVV10": -2.5, "CCSD(T) on a cluster": -5.8, "HSE06-D3(BJ)": -3.1, "rev-vdW-DF2": -2.1, "RPBE": null, "ωB97M-V": -4.1}, "spread_in_decades": 3.7}, {"celsius": 250, "log10_per_second": {"r²SCAN+rVV10": 3.6, "CCSD(T) on a cluster": 1.7, "HSE06-D3(BJ)": 3.2, "rev-vdW-DF2": 3.9, "RPBE": null, "ωB97M-V": 2.7}, "spread_in_decades": 2.2}, {"celsius": 600, "log10_per_second": {"r²SCAN+rVV10": 6.8, "CCSD(T) on a cluster": 5.7, "HSE06-D3(BJ)": 6.6, "rev-vdW-DF2": 7.0, "RPBE": null, "ωB97M-V": 6.3}, "spread_in_decades": 1.3}]}]}, "states": {"about": "All of these are r²SCAN+rVV10's, unless a key names another method. An atom's number is its place in the cell, and a bonded neighbour is any atom within about 1.3 times the sum of the covalent radii, which at a saddle can be a mere contact. Energies count from the surface before the step, with any arriving gas far away. An imaginary wavenumber is from DFT's curvature along a direction that the optimiser's model gave, so its size is a lower limit. Stiff vibrations are the harmonic ones above 1300 cm⁻¹, of the atoms around the reacting bonds alone. A slab's gap and edges are those of the whole thin slab at its k-points, surface states and underside included, so they aren't the material's own. Where a molecule has no bound empty level, its LUMO is a state of its box. The dipole is the whole cell's, and is positive where its positive end is on top.", "in_order": [{"state": "the surface before the step", "is": "a minimum", "lengths_Å": {"Si79–O80": 1.59}, "bonded_neighbours_Å": {"Si79": "F101 1.57, F100 1.57, F103 1.57, O80 1.59", "O80": "Si79 1.59, Si75 1.61"}, "bader_charges_e": {"Si79": 3.39, "O80": -1.67}, "gap_eV": {"r²SCAN+rVV10": 6.31, "HSE06-D3(BJ)": 7.44}, "band_edges_from_the_vacuum_eV": {"r²SCAN+rVV10": {"highest_filled": -8.31, "lowest_empty": -2.0}, "HSE06-D3(BJ)": {"highest_filled": -9.24, "lowest_empty": -1.8}}, "dipole_e_Å": -0.59, "angles_deg": {"Si79–O80–Si75": 150}}, {"state": "the arriving gas", "is": "a molecule of HF", "lengths_Å": {"F105–H106": 0.92}, "stiff_vibrations_per_cm": [4095], "bonded_neighbours_Å": {"F105": "H106 0.92", "H106": "F105 0.92"}, "bader_charges_e": {"F105": -0.72, "H106": 0.72}, "homo_lumo_gap_eV": {"r²SCAN+rVV10": 9.73, "HSE06-D3(BJ)": 10.74}}, {"state": "the adsorbed complex", "is": "a minimum off the path, the lowest that was found with the gas whole, which may lie at another site", "lengths_Å": {"F105–H106": 0.99, "H106–O96": 1.47, "F105–H99": 1.88}, "stiff_vibrations_per_cm": [2779], "bonded_neighbours_Å": {"O96": "H97 0.98, Si72 1.65", "H99": "O98 0.97", "F105": "H106 0.99", "H106": "F105 0.99"}, "bader_charges_e": {"O96": -1.46, "H99": 0.65, "F105": -0.79, "H106": 0.74, "sum over the atoms from the gas": -0.05}, "gap_eV": {"r²SCAN+rVV10": 6.27, "HSE06-D3(BJ)": 7.43}, "dipole_e_Å": -0.91}, {"state": "the path's start", "is": "a minimum", "energy_eV": -0.49, "lengths_Å": {"Si79–F105": 2.8, "O80–H106": 3.06, "F105–H106": 0.95, "Si79–O80": 1.59}}, {"state": "saddle 1", "is": "a saddle", "energy_eV": 0.56, "lengths_Å": {"Si79–F105": 1.88, "O80–H106": 1.19, "F105–H106": 1.19, "Si79–O80": 1.72}, "angles_deg": {"H106–F105–Si79": 76, "O80–Si79–F105": 73, "F105–H106–O80": 129, "Si79–O80–H106": 83}, "imaginary_wavenumber_per_cm": 841, "stiff_vibrations_per_cm": [1955], "bonded_neighbours_Å": {"Si79": "F100 1.56, F101 1.58, F103 1.62, F105 1.88, O80 1.72", "O80": "H106 1.19, Si75 1.67, Si79 1.72", "F105": "H106 1.19, Si79 1.88", "H106": "O80 1.19, F105 1.19"}, "bader_charges_e": {"Si79": 3.39, "O80": -1.59, "F105": -0.79, "H106": 0.69}, "gap_eV": {"r²SCAN+rVV10": 6.04, "HSE06-D3(BJ)": 7.18}, "dipole_e_Å": -0.8}, {"state": "intermediate 1", "is": "a minimum", "energy_eV": 0.01, "lengths_Å": {"Si79–F105": 1.64, "O80–H106": 0.97, "F105–H106": 2.06, "Si79–O80": 1.85}}, {"state": "saddle 2", "is": "a saddle", "energy_eV": 0.01, "lengths_Å": {"Si79–F105": 1.63, "O80–H106": 0.97, "F105–H106": 2.06, "Si79–O80": 1.85}, "angles_deg": {"H106–F105–Si79": 78, "O80–Si79–F105": 82, "F105–H106–O80": 91, "Si79–O80–H106": 109}, "imaginary_wavenumber_per_cm": 26, "stiff_vibrations_per_cm": [3708], "bonded_neighbours_Å": {"Si79": "F100 1.58, F101 1.60, F105 1.63, F103 1.65, O80 1.85", "O80": "H106 0.97, Si75 1.71, Si79 1.85", "F105": "Si79 1.63", "H106": "O80 0.97"}, "bader_charges_e": {"Si79": 3.4, "O80": -1.49, "F105": -0.86, "H106": 0.66}, "gap_eV": {"r²SCAN+rVV10": 6.0, "HSE06-D3(BJ)": 7.14}, "dipole_e_Å": -0.94}, {"state": "the path's end", "is": "a minimum", "energy_eV": -0.38, "lengths_Å": {"Si79–F105": 1.56, "O80–H106": 0.97, "F105–H106": 2.9, "Si79–O80": 2.94}, "stiff_vibrations_per_cm": [3762], "bonded_neighbours_Å": {"Si79": "F105 1.56, F100 1.56, F103 1.56, F101 1.57", "O80": "H106 0.97, Si75 1.62", "F105": "Si79 1.56", "H106": "O80 0.97"}, "bader_charges_e": {"Si79": 3.4, "O80": -1.44, "F105": -0.85, "H106": 0.63}, "gap_eV": {"r²SCAN+rVV10": 6.26, "HSE06-D3(BJ)": 7.4}, "dipole_e_Å": -0.79}, {"state": "the surface after the step", "is": "a minimum", "lengths_Å": {"O80–H106": 0.96}, "stiff_vibrations_per_cm": [3810], "bonded_neighbours_Å": {"O80": "H106 0.96, Si75 1.61", "H106": "O80 0.96"}, "bader_charges_e": {"O80": -1.44, "H106": 0.62}, "gap_eV": {"r²SCAN+rVV10": 6.24, "HSE06-D3(BJ)": 7.37}, "band_edges_from_the_vacuum_eV": {"r²SCAN+rVV10": {"highest_filled": -8.49, "lowest_empty": -2.25}, "HSE06-D3(BJ)": {"highest_filled": -9.42, "lowest_empty": -2.06}}, "dipole_e_Å": -0.75}, {"state": "the leaving gas", "is": "a molecule of SiF₄", "lengths_Å": {"Si79–F105": 1.56}, "bonded_neighbours_Å": {"Si79": "F103 1.56, F105 1.56, F101 1.56, F100 1.56", "F105": "Si79 1.56"}, "bader_charges_e": {"Si79": 3.4, "F105": -0.85}, "homo_lumo_gap_eV": {"r²SCAN+rVV10": 10.51, "HSE06-D3(BJ)": 11.53}}]}, "structures": {"about": "Positions in Å of the reacting groups and the atoms that hold them, with the vacuum along +z. The minima and saddles are r²SCAN+rVV10's. The slab is periodic in its plane, so two bonded atoms may be printed a cell apart.", "the path's start": "Si75 12.97 8.48 14.57; Si79 11.50 9.00 17.18; O80 12.35 8.29 16.05; F100 11.76 8.43 18.60; F101 9.95 9.00 16.87; F103 11.86 10.54 17.22; F105 10.60 6.35 17.15; H106 10.48 5.89 16.32", "saddle 1": "Si75 12.98 8.48 14.52; Si79 11.37 9.17 17.11; O80 12.35 8.24 16.05; F100 11.73 9.28 18.63; F101 9.87 9.43 16.69; F103 11.98 10.58 16.60; F105 10.90 7.37 17.37; H106 11.74 7.34 16.52", "saddle 2": "Si75 12.97 8.49 14.49; Si79 11.20 9.30 17.06; O80 12.29 8.21 16.03; F100 11.58 9.83 18.49; F101 9.80 9.75 16.41; F103 12.05 10.49 16.28; F105 10.63 7.86 17.57; H106 12.05 7.29 16.20", "the path's end": "Si75 12.93 8.47 14.57; Si79 10.98 10.41 17.65; O80 12.24 8.31 16.02; F100 10.36 11.52 18.55; F101 9.96 10.06 16.51; F103 12.33 10.94 17.06; F105 11.21 9.15 18.53; H106 11.49 7.70 16.03"}, "run_times": ["r²SCAN+rVV10 relaxation, with the learned potential PET-MAD choosing the steps, 19 runs (100 to 106 atoms): 42 to 605 s each on 16 vCPUs (AMD EPYC, AMD EPYC 9755, Intel Xeon, Intel Xeon 6975P-C).", "r²SCAN+rVV10 single point, with a search for lower electronic states, 24 runs (100 to 106 atoms): 35 to 163 s each on 16 vCPUs (AMD EPYC, AMD EPYC 9755, Intel Xeon, Intel Xeon 6975P-C).", "search for the lowest product with the learned potential PET-MAD and D3(BJ), 3 runs (102 to 106 atoms): 415 to 661 s each on 16 vCPUs (AMD EPYC).", "r²SCAN+rVV10 relaxation of a molecule in the DFT code, with the learned potential PET-MAD choosing the steps, 3 runs (2 to 5 atoms): 11 to 25 s each on 8 vCPUs (AMD EPYC, Intel Xeon).", "r²SCAN+rVV10 single point of a molecule in the DFT code, with a search for lower electronic states, 3 runs (2 to 5 atoms): 17 to 62 s each on 8 vCPUs (AMD EPYC, Intel Xeon).", "relaxations with the learned potential PET-MAD and D3(BJ) (104 atoms): 628 s on 8 vCPUs (Intel Xeon).", "search for the step's paths with the learned potential PET-MAD and D3(BJ) (106 atoms): 6,384 s on 16 vCPUs (AMD EPYC).", "starts for a second search with the learned potential PET-MAD and D3(BJ) (106 atoms): 458 s on 8 vCPUs (Intel Xeon).", "searches for saddles and their ends with a learned potential, and not DFT (106 atoms): 67 s on one shared H100.", "single points on a second search's paths with the learned potential PET-MAD and D3(BJ) (106 atoms): 180 s on 4 vCPUs (Intel Xeon).", "r²SCAN+rVV10 search for saddles and their ends in the DFT code, with the learned potential PET-MAD choosing the steps (106 atoms): 2,803 s on 16 vCPUs (Intel Xeon).", "first guesses at the step's saddles with the learned potential PET-MAD and D3(BJ) (106 atoms): 455 s on 16 vCPUs (AMD EPYC).", "relaxations with a learned potential, and not DFT (101 atoms): 12 s on one shared H100.", "checks of the proposed structures with the learned potential PET-MAD and D3(BJ) (106 atoms): 44 s on 8 vCPUs (AMD EPYC).", "rev-vdW-DF2 single point, with a search for lower electronic states, 2 runs (101 to 104 atoms): 45 to 53 s each on 16 vCPUs (AMD EPYC, Intel Xeon).", "RPBE single point, with a search for lower electronic states, 2 runs (101 to 104 atoms): 32 to 38 s each on 16 vCPUs (AMD EPYC, Intel Xeon).", "HSE06-D3(BJ) single point, with a search for lower electronic states, 2 runs (101 to 104 atoms): 184 to 319 s each on 16 vCPUs (Intel Xeon).", "ωB97M-V single point, with a search for lower electronic states, 2 runs (101 to 104 atoms): 463 to 1,254 s each on 16 vCPUs (AMD EPYC, Intel Xeon).", "rev-vdW-DF2 single point of a molecule in the DFT code, with a search for lower electronic states, 2 runs (2 to 5 atoms): 9 to 17 s each on 8 vCPUs (AMD EPYC).", "RPBE single point of a molecule in the DFT code, with a search for lower electronic states, 2 runs (2 to 5 atoms): 6 to 10 s each on 8 vCPUs (AMD EPYC).", "HSE06-D3(BJ) single point of a molecule in the DFT code, with a search for lower electronic states, 2 runs (2 to 5 atoms): 12 to 16 s each on 8 vCPUs (AMD EPYC).", "ωB97M-V single point of a molecule in the DFT code, with a search for lower electronic states, 2 runs (2 to 5 atoms): 30 to 40 s each on 8 vCPUs (AMD EPYC).", "rev-vdW-DF2 single points on 5 structures in the DFT code, with a search for lower electronic states (106 atoms): 231 s on 16 vCPUs (AMD EPYC).", "RPBE single points on 5 structures in the DFT code, with a search for lower electronic states (106 atoms): 152 s on 16 vCPUs (AMD EPYC).", "HSE06-D3(BJ) single points on 5 structures in the DFT code, with a search for lower electronic states (106 atoms): 902 s on 16 vCPUs (AMD EPYC).", "ωB97M-V single points on 5 structures in the DFT code, with a search for lower electronic states (106 atoms): 1,807 s on 16 vCPUs (AMD EPYC).", "r²SCAN+rVV10 force constants by finite differences in the DFT code, 6 runs (101 to 106 atoms): 169 to 896 s each on 16 vCPUs (AMD EPYC, Intel Xeon).", "r²SCAN+rVV10 force constants by finite differences in the DFT code, 2 runs (2 to 5 atoms): 25 to 86 s each on 8 vCPUs (AMD EPYC).", "single points of a molecule or a capped cluster in HSE06-D3(BJ), ωB97M-V, r²SCAN+rVV10, in a triple-zeta basis, in the DFT code, 9 runs (2 to 11 atoms): 3 to 23 s each on 8 vCPUs (AMD EPYC, Intel Xeon).", "CCSD(T) of a molecule or a capped cluster in a triple-zeta basis, with MP2 in a quadruple-zeta one, in the DFT code, 5 runs (9 to 11 atoms): 17 to 44 s each on 16 vCPUs (AMD EPYC, Intel Xeon).", "CCSD(T) of a molecule or a capped cluster in a triple-zeta basis, with MP2 in a quadruple-zeta one, in the DFT code, 4 runs (2 to 6 atoms): 4 to 18 s each on 8 vCPUs (AMD EPYC, Intel Xeon)."]}